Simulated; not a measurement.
{"formula": "MgZnO2", "space_group": "Pmc2_1", "property": "electronic permittivity and Born charges", "method": {"name": "HSE06 perturbation theory, with the ions held, on the structure from r²SCAN", "program": "dft", "known_error": "In our tests of HSE06 on 19 crystals without moments, the electronic permittivity was typically 2% from the measured one, and at worst 35% too low."}, "notes": ["The indices and the reflectance, at normal incidence, hold well below the gap and above the vibrations, and the polarisability is by Clausius and Mossotti's relation. A single permittivity is a mean over directions, and the single index and the reflectance follow from the mean electronic permittivity. The principal indices are listed lowest first, and the birefringence is their spread.", "Tensors have x along a and y in the plane of a and b, and a Born tensor is that of the atom at its site's listed position, with a row for each direction of the field. An element's sites are numbered in the structure's order.", "The structure's stability wasn't tested in HSE06.", "The remaining notes are on the crystal's structure and ground state.", "The gap in r²SCAN is typically 20 to 30% too narrow, by our tests."], "values": {"electronic_permittivity": 3.17, "refractive_index": 1.78, "principal_refractive_indices": [1.766, 1.785, 1.79], "birefringence": 0.024, "reflectance_below_the_gap": 0.079, "electronic_polarisability_Å3_per_formula_unit": 4.73, "electronic_permittivity_tensor": [[3.19, 0, 0], [0, 3.12, 0], [0, 0, 3.21]], "born_charges_e": [{"site": "Mg", "mean": 1.9, "tensor": [[1.8, 0, 0], [0, 1.97, -0.04], [0, 0.1, 1.93]]}, {"site": "Zn", "mean": 1.99, "tensor": [[2.08, 0, 0], [0, 1.86, -0.04], [0, 0.11, 2.04]]}, {"site": "O1", "mean": -1.97, "tensor": [[-2.19, 0, 0], [0, -1.89, 0.1], [0, 0.05, -1.83]]}, {"site": "O2", "mean": -1.92, "tensor": [[-1.68, 0, 0], [0, -1.94, 0.09], [0, 0.07, -2.14]]}]}, "structure": {"cell": {"a": 3.265, "b": 5.614, "c": 5.153}, "sites": [["Mg", "2a", 0, 0.1706, 0], ["Zn", "2b", 0.5, 0.3329, 0.5002], ["O", "2a", 0, 0.1638, 0.6163], ["O", "2b", 0.5, 0.3324, 0.1146]], "relaxed_in": "r²SCAN", "starting_structure": "an ordered model of a disordered alloy, made by putting other elements into a structure from the Materials Project or the Crystallography Open Database and relaxing it with the learned potential PET-OMat"}, "ground_state": {"method": "r²SCAN", "program": "dft", "energy_above_hull_meV_per_atom": 51, "magnetic_order": "none"}, "run_times": {"this_property": ["HSE06 single point (8 atoms, 48 k-points): 7 s on 16 vCPUs (AMD EPYC).", "HSE06 DFPT permittivity and Born charges with their ground state (8 atoms, 48 k-points, 192-point k-mesh for the field's response in a reduced basis, 36-point k-mesh for the exact exchange in that response): 6.5 min on 16 vCPUs (AMD EPYC).", "Together these used 1.8 vCPU-hours."]}}